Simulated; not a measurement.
{"formula": "TaFe4Ga", "space_group": "F-43m", "property": "magnetic ground state among collinear orders", "method": {"name": "r²SCAN", "program": "dft", "known_error": "On metals of V to Ni other than oxides and halides in our tests, it told rightly whether a magnet has a net moment or is an antiferromagnet in 82 of 96, made strong magnets' net moments 14% too large on average, and gave moments to 13 of 22 that have no magnetic order. Its competing phases and elements may have used any of our builds. Put on one zero, their energies agreed within 0.13 meV per atom in nine of ten, but about one magnetic run in fifty ended in another state."}, "notes": ["The moments are spins alone, and a site's is that within a sphere whose radius is about 0.4 of its atom's shortest bond.", "The values with spin–orbit coupling rest on a further run, with no atom moved and the spins started along c. All the others leave it out.", "The polarisation is averaged over about 0.1 eV.", "Moments that are too large can reverse the polarisation's sign, as they do in iron.", "r²SCAN puts the magnetic metals Cr, Fe and Co too low in energy beside many of their compounds, so one that has been made can seem unstable, most of all where that element is among its competing phases.", "In our tests r²SCAN made most magnetic metals' net moments too large, a few by over half. A weak moment can be several times too large, and even a large one may not be real.", "The magnetic orders were compared without spin–orbit coupling, which is strong on Ta, and can change which is lowest."], "caution": "Some of these results are doubtful; see the notes after them.", "values": {"magnetic_order": "ferrimagnetic", "kind_of_order_is_decided_in_this_method": true, "net_moment_μB_per_formula_unit": 7.78, "magnetisation_T": 1.17, "site_moments_μB": {"Ta": -0.77, "Fe": 2.34, "Ga": -0.08}, "spin_polarisation_at_fermi_level_percent": 22, "with_spin_orbit": {"sizes_of_spin_moments_μB": {"Ta": 0.76, "Fe": 2.3}, "net_spin_moment_μB_per_formula_unit": 7.66}, "without_it_on_the_same_k_points": {"sizes_of_spin_moments_μB": {"Ta": 0.77, "Fe": 2.31}, "net_spin_moment_μB_per_formula_unit": 7.65}, "list_of_orders": [{"order": "parallel spins on Fe with Ta opposed", "energy_meV_per_magnetic_atom": 0}, {"order": "spins opposed in half of the Fe–Fe pairs at 2.39 Å and none at 2.40 Å", "energy_meV_per_magnetic_atom": 114}, {"order": "spins opposed in none of the Fe–Fe pairs at 2.39 Å and half at 2.40 Å", "energy_meV_per_magnetic_atom": 136}, {"order": "spins opposed in 2/3 of the Fe–Fe pairs at 2.39 Å and none at 2.40 Å", "energy_meV_per_magnetic_atom": 170}]}, "structure": {"cell": {"a": 6.768}, "sites": [["Ta", "4a", 0, 0, 0], ["Fe", "16e", 0.6246, 0.6246, 0.6246], ["Ga", "4c", 0.25, 0.25, 0.25]], "relaxed_in": "r²SCAN", "starting_structure": "a calculated one from the Alexandria database"}, "ground_state": {"method": "r²SCAN", "program": "dft", "energy_above_hull_meV_per_atom": 93}, "notes_on_the_results": {"notes": ["By their coarse meshes of k-points, the list's energies can be several meV off.", "This is the lowest state found from 14 collinear starts. The list's distances and energies, per Fe, are from rougher runs with fewer k-points, on the structure relaxed from parallel spins. With the two compared states relaxed and with the full k-points, the best other state whose large spins aren't parallel lies 106 meV per Fe higher. The list leaves out further states, from +231 up."]}}